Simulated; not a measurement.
{"material": "amorphous SiO₂/largely crystalline HfO₂ with an oxide layer of 50% Nd and 50% U, at 3.6×10¹⁴ cations/cm²", "family": "thinner and thicker dipole layers between amorphous silica and largely crystalline hafnia", "design": {"dopant": "U", "codopant": "Nd", "share": 50, "cations": 4}, "added_cations_1e14_per_cm2": {"Nd": 1.81, "U": 1.81}, "method": "Learned potentials made this structure. NEP89 quenched the two films, and PET-MAD relaxed them, and then, with every mass set to 25 u, melted the middle of the stack at 5000 K, held it at 3200 K for 4.5 ps, cooled it to 1400 K in 9 ps and then to 100 K, and relaxed it. r²SCAN in our DFT code at 500 eV (PAW, Γ point, dipole correction) then relaxed it for up to 12 steps, towards 0.12 eV/Å. Atoms tagged 0 stayed where the potentials put them, and those tagged 2 moved as one body. The undoped stacks' and crystalline oxides' values were calculated beforehand in our DFT code, with the same PAW files. A threshold shift is the vacuum step of a blank, which is the same stack with a layer of HfO₂, less this stack's. The learned potential is poor for open 4f shells, so it melted La in place of Nd, and only the DFT relaxation tells the two apart. There Nd is trivalent, with its 4f electrons held in the core, so their levels are left out of the gap. The blank's layer has as many cations as this one. What HSE06 adds to the blank is taken from a blank with eight. No cell was tested for whether bonds still join the silica to the hafnia.", "check_against_measurements": "At this dose the method failed its check. With La, Al and Y, mean shifts from the blank were 0.165 V off, where predicting no shift gives 0.166, though the three came out in the measured order. From the stack with no layer, which wasn't the check's zero, they were 0.05 V off. The measured values were interpolated or scaled from other doses, and the other elements and quantities are unchecked at this one. No measured shift was compared for Nd. No measured shift was compared for U.", "limits": "There is no silicon channel, gate metal or fixed charge, and the layer was put at the interface by hand. The potentials have no explicit long-range electrostatics. PET-MAD's energies favour large dipoles more than r²SCAN's do, so it probably exaggerates differences between layers. The slab's free faces can set its gap. The melt's height is fixed by an assumed volume for each oxide, which the added thickness mostly repeats.", "note": "This is one small glass. Its step scatters from glass to glass by 0.6 to 1.2 V, depending on the layer, so only the mean of many is a prediction. A state's shares are as our DFT code divides it among the atoms, and another division would give other shares.", "caution": "Some of these results are doubtful; see the notes after them.", "zero_of_the_shifts": "The blank only adds HfO₂ to HfO₂, which should shift nothing, yet its vacuum step lies 0.21 ± 0.05 V from that of the stack with no layer, for an unknown cause. So the zero of these shifts is unsure by about that much, and those from the blank were mostly more negative than the measured ones.", "threshold_shift_of_all_cells_V": {"mean": -0.228, "standard_error": 0.063, "cells": 125, "mean_from_the_stack_with_no_layer": -0.016}, "r2SCAN": {"vacuum_step_hafnia_less_silica_eV": -1.261, "slab_gap_eV": 1.444, "highest_filled_state_shares": {"O": 0.76, "Si": 0.02, "Hf": 0.01, "U": 0.21, "Nd": 0.0}, "lowest_empty_state_shares": {"O": 0.12, "Si": 0.0, "Hf": 0.01, "U": 0.87, "Nd": 0.0}, "threshold_shift_V": 0.012, "largest_force_left_eV_per_angstrom": 0.119, "dopants": {"Nd": {"effective_coordination_number": 5.09, "oxygen_bond_angstrom": 2.405, "share_of_its_oxygens_on_Si": 0.25, "share_of_its_oxygens_on_Hf": 0.75}, "U": {"effective_coordination_number": 4.18, "oxygen_bond_angstrom": 2.022, "share_of_its_oxygens_on_Si": 0.09, "share_of_its_oxygens_on_Hf": 0.73}}, "Si_O_Si_bridges": 44, "oxygens_on_one_Si": 8, "O_O_bonds": 0}, "structure_from_the_learned_potentials": {"cell_angstrom": [10.5, 10.5, 28.0], "elements": "O O O O O O O O O O Si O O Si O Si O Si Si Si O O Si O Si Si O O O O O O O O O Si Si Si Si O O O O Si Si Si Si O O O O O O Si O Si Si Si O Si Si O O O Si O O O O O O O Hf O O Hf O O O Hf Hf O Hf O Hf Hf Hf Hf O Hf O O Hf O O O Hf Hf Hf O O O O O O O O O O O O Hf Hf O Hf Hf O O O Hf O O Hf O O O O O Hf O O O O O O Hf O O Hf O O O O Hf O U O O O U O O O Nd O O Nd", "tags": "0000001010011001100101110011100000010111111100110101001010111010101111111112112222111122112121221122222111122212112212111111212121221221221122221111111111111", "positions_angstrom": [[5.554, 1.892, 6.065], [6.562, 4.452, 5.557], [10.26, 9.547, 7.502], [0.335, 1.472, 8.621], [4.855, 10.169, 7.429], [3.696, 0.195, 5.089], [7.008, 7.127, 11.879], [0.95, 10.071, 5.176], [10.375, 0.839, 17.107], [6.982, 8.707, 7.53], [5.445, 3.518, 6.359], [9.084, 7.734, 13.604], [5.326, 9.562, 12.263], [2.313, 3.588, 5.993], [0.058, 5.784, 7.768], [3.664, 7.73, 9.727], [0.785, 3.159, 12.422], [0.138, 5.9, 6.153], [1.889, 1.726, 8.225], [0.278, 7.91, 13.502], [4.656, 7.613, 8.334], [2.128, 7.264, 9.668], [0.885, 1.54, 12.709], [7.392, 10.339, 16.478], [2.177, 0.62, 5.549], [10.296, 10.442, 8.831], [5.23, 5.182, 12.531], [2.088, 0.986, 11.727], [3.189, 5.034, 14.82], [8.821, 9.131, 5.472], [3.919, 3.954, 5.901], [5.776, 3.847, 7.949], [0.394, 7.495, 5.804], [2.238, 0.575, 7.157], [6.264, 9.827, 5.289], [4.929, 10.08, 10.815], [7.304, 8.705, 5.917], [3.176, 1.786, 10.862], [9.964, 5.315, 9.247], [8.168, 9.538, 11.937], [8.965, 0.201, 9.725], [6.189, 5.304, 10.049], [3.616, 9.285, 10.23], [1.494, 4.118, 11.316], [7.601, 5.665, 5.999], [6.919, 4.729, 8.753], [8.63, 0.502, 11.313], [7.433, 1.568, 11.332], [7.612, 5.646, 7.622], [4.434, 6.93, 10.935], [9.173, 5.46, 5.552], [9.982, 0.898, 12.181], [2.057, 3.175, 7.54], [10.387, 9.056, 5.96], [0.638, 9.389, 9.778], [5.102, 0.3, 5.945], [5.051, 9.015, 13.75], [5.566, 8.991, 8.295], [0.552, 4.353, 10.012], [0.726, 7.873, 10.335], [5.824, 6.149, 11.364], [7.103, 7.134, 5.462], [4.102, 7.716, 13.695], [1.957, 2.213, 5.126], [7.724, 8.279, 12.799], [1.336, 4.87, 5.643], [6.028, 9.585, 9.734], [8.521, 4.474, 9.376], [1.972, 5.518, 11.912], [10.035, 6.792, 10.008], [2.967, 1.469, 9.318], [4.674, 1.166, 10.979], [3.417, 5.971, 13.152], [7.547, 1.326, 13.916], [8.414, 7.229, 19.285], [1.333, 7.25, 21.379], [6.662, 8.579, 14.079], [2.486, 8.476, 16.474], [8.332, 5.885, 22.855], [10.083, 4.586, 22.484], [4.835, 2.001, 21.382], [4.835, 5.882, 22.851], [10.031, 6.01, 18.773], [8.188, 1.83, 19.328], [1.474, 5.785, 15.956], [0.175, 2.852, 17.359], [6.581, 9.834, 22.481], [6.586, 4.589, 22.482], [8.174, 4.836, 18.757], [7.043, 3.24, 18.576], [6.581, 8.362, 21.089], [5.451, 4.606, 18.6], [1.332, 2.0, 21.383], [3.159, 3.178, 17.95], [1.332, 8.69, 22.904], [8.331, 0.632, 22.858], [3.152, 1.086, 18.662], [10.444, 0.065, 18.887], [10.081, 9.836, 22.482], [3.084, 3.111, 21.097], [10.083, 3.112, 21.096], [8.33, 8.691, 22.901], [4.836, 3.442, 22.908], [1.166, 1.782, 19.199], [1.058, 3.848, 15.91], [6.147, 3.126, 15.135], [0.584, 4.368, 18.582], [4.829, 0.632, 22.854], [10.083, 8.361, 21.092], [3.083, 8.363, 21.092], [2.943, 3.38, 10.989], [8.332, 7.25, 21.376], [2.942, 8.172, 18.354], [6.48, 8.48, 18.056], [4.832, 7.25, 21.377], [3.084, 4.586, 22.484], [4.223, 10.083, 14.627], [1.334, 5.881, 22.852], [4.628, 2.351, 13.248], [6.634, 6.414, 18.6], [2.779, 0.942, 16.658], [1.097, 6.652, 14.166], [2.285, 10.087, 15.257], [4.376, 9.881, 18.467], [8.334, 3.443, 22.908], [10.315, 6.608, 16.839], [10.08, 5.833, 20.896], [7.886, 3.896, 12.788], [8.333, 1.999, 21.384], [1.752, 9.77, 18.828], [1.332, 3.439, 22.911], [3.075, 0.584, 20.897], [4.918, 1.83, 19.383], [3.083, 5.835, 20.897], [10.078, 0.583, 20.898], [3.49, 4.883, 18.89], [4.832, 8.69, 22.905], [6.58, 0.584, 20.897], [7.524, 1.769, 15.795], [4.597, 7.016, 19.213], [1.33, 0.631, 22.856], [6.584, 5.834, 20.894], [6.586, 3.112, 21.094], [3.081, 9.837, 22.482], [0.74, 8.038, 11.955], [6.44, 2.831, 12.908], [7.112, 6.421, 16.713], [8.548, 9.804, 18.766], [1.482, 1.242, 14.188], [6.599, 10.363, 18.521], [8.692, 2.999, 16.909], [6.208, 1.816, 17.354], [1.291, 7.156, 19.277], [3.78, 2.841, 15.53], [0.653, 9.179, 14.398], [2.869, 6.045, 17.448], [8.283, 8.138, 16.21]]}, "structure_after_r2SCAN": {"cell_angstrom": [10.5, 10.5, 28.0], "elements": "O O O O O O O O O O Si O O Si O Si O Si Si Si O O Si O Si Si O O O O O O O O O Si Si Si Si O O O O Si Si Si Si O O O O O O Si O Si Si Si O Si Si O O O Si O O O O O O O Hf O O Hf O O O Hf Hf O Hf O Hf Hf Hf Hf O Hf O O Hf O O O Hf Hf Hf O O O O O O O O O O O O Hf Hf O Hf Hf O O O Hf O O Hf O O O O O Hf O O O O O O Hf O O Hf O O O O Hf O U O O O U O O O Nd O O Nd", "tags": "0000001010011001100101110011100000010111111100110101001010111010101111111112112222111122112121221122222111122212112212111111212121221221221122221111111111111", "positions_angstrom": [[5.554, 1.892, 6.065], [6.562, 4.452, 5.557], [10.26, 9.547, 7.502], [0.335, 1.472, 8.621], [4.855, 10.169, 7.429], [3.696, 0.195, 5.089], [6.957, 7.066, 11.893], [0.95, 10.071, 5.176], [9.902, 0.875, 17.089], [6.982, 8.707, 7.53], [5.445, 3.518, 6.359], [8.998, 7.708, 13.634], [5.257, 9.493, 12.251], [2.313, 3.588, 5.993], [0.058, 5.784, 7.768], [3.645, 7.712, 9.712], [0.743, 3.124, 12.373], [0.138, 5.9, 6.153], [1.889, 1.726, 8.225], [0.185, 7.891, 13.482], [4.656, 7.613, 8.334], [2.105, 7.247, 9.67], [0.865, 1.517, 12.69], [7.185, 10.21, 16.505], [2.177, 0.62, 5.549], [10.296, 10.442, 8.831], [5.14, 5.15, 12.554], [2.063, 0.955, 11.713], [2.934, 4.918, 14.896], [8.821, 9.131, 5.472], [3.919, 3.954, 5.901], [5.776, 3.847, 7.949], [0.394, 7.495, 5.804], [2.238, 0.575, 7.157], [6.264, 9.827, 5.289], [4.902, 10.051, 10.804], [7.304, 8.705, 5.917], [3.164, 1.769, 10.873], [9.951, 5.317, 9.237], [8.126, 9.494, 11.928], [8.967, 0.196, 9.74], [6.181, 5.238, 10.082], [3.593, 9.268, 10.209], [1.475, 4.102, 11.301], [7.601, 5.665, 5.999], [6.919, 4.729, 8.753], [8.608, 0.471, 11.327], [7.414, 1.538, 11.391], [7.612, 5.646, 7.622], [4.419, 6.912, 10.908], [9.173, 5.46, 5.552], [9.958, 0.84, 12.222], [2.057, 3.175, 7.54], [10.387, 9.056, 5.96], [0.632, 9.383, 9.779], [5.102, 0.3, 5.945], [4.981, 8.96, 13.737], [5.566, 8.991, 8.295], [0.55, 4.373, 10.001], [0.697, 7.859, 10.317], [5.759, 6.098, 11.374], [7.103, 7.134, 5.462], [4.026, 7.66, 13.729], [1.957, 2.213, 5.126], [7.664, 8.239, 12.779], [1.336, 4.87, 5.643], [6.022, 9.576, 9.74], [8.516, 4.467, 9.369], [1.959, 5.477, 11.962], [9.993, 6.8, 9.976], [2.957, 1.448, 9.326], [4.666, 1.138, 10.985], [3.342, 5.884, 13.267], [7.213, 1.129, 13.945], [8.036, 7.235, 19.214], [0.944, 7.291, 21.335], [6.588, 8.513, 14.067], [2.305, 8.494, 16.474], [7.943, 5.926, 22.811], [9.694, 4.626, 22.44], [4.446, 2.042, 21.338], [4.446, 5.923, 22.807], [9.655, 6.05, 18.736], [7.816, 1.872, 19.287], [1.117, 5.685, 15.956], [-0.247, 2.88, 17.339], [6.192, 9.875, 22.437], [6.196, 4.63, 22.438], [7.781, 4.832, 18.748], [6.655, 3.238, 18.494], [6.192, 8.403, 21.045], [5.055, 4.606, 18.522], [0.943, 2.041, 21.34], [2.746, 3.184, 17.835], [0.942, 8.731, 22.86], [7.941, 0.673, 22.815], [2.799, 1.128, 18.612], [10.079, 0.091, 18.862], [9.691, 9.877, 22.438], [2.694, 3.152, 21.054], [9.694, 3.153, 21.052], [7.94, 8.732, 22.857], [4.447, 3.483, 22.865], [0.784, 1.813, 19.143], [0.572, 3.806, 15.828], [5.869, 2.972, 15.137], [0.235, 4.424, 18.503], [4.44, 0.673, 22.81], [9.694, 8.402, 21.048], [2.693, 8.404, 21.048], [2.909, 3.364, 10.953], [7.943, 7.291, 21.333], [2.584, 8.164, 18.366], [6.118, 8.447, 18.026], [4.442, 7.291, 21.334], [2.695, 4.626, 22.44], [4.185, 10.038, 14.631], [0.944, 5.922, 22.808], [4.355, 2.367, 13.176], [6.241, 6.39, 18.56], [2.59, 0.878, 16.612], [0.948, 6.634, 14.194], [2.224, 10.014, 15.195], [4.075, 9.908, 18.532], [7.944, 3.484, 22.865], [9.937, 6.625, 16.771], [9.691, 5.874, 20.853], [7.695, 3.796, 13.018], [7.944, 2.04, 21.34], [1.39, 9.805, 18.756], [0.943, 3.48, 22.868], [2.686, 0.625, 20.854], [4.515, 1.955, 19.332], [2.694, 5.876, 20.854], [9.689, 0.624, 20.855], [3.1, 4.831, 18.849], [4.443, 8.731, 22.861], [6.191, 0.625, 20.854], [7.274, 1.62, 15.811], [4.226, 7.038, 19.183], [0.94, 0.672, 22.812], [6.195, 5.875, 20.85], [6.196, 3.153, 21.051], [2.692, 9.878, 22.438], [0.66, 7.979, 11.942], [6.245, 2.735, 12.93], [6.664, 6.348, 16.668], [8.166, 9.826, 18.891], [1.502, 1.28, 14.179], [6.247, 10.311, 18.507], [8.277, 3.05, 16.879], [5.892, 1.661, 17.331], [0.876, 7.212, 19.233], [3.5, 2.711, 15.392], [0.606, 9.204, 14.288], [2.456, 6.046, 17.464], [7.927, 7.995, 16.125]]}, "notes_on_the_results": {"known_limit": "Where our DFT code holds a lanthanide's 4f shell in the core, it uses pslibrary's PAW files with an added f projector. That projector was set by agreement with VASP, so a repeat in VASP isn't wholly independent. "}, "run_times": ["melt and quench of 2 cells with the learned potential PET-MAD, 64 runs (157 atoms): 1,991 to 5,179 s each on 4 vCPUs (AMD EPYC, Intel Xeon).", "r²SCAN relaxation in our DFT code, 126 runs (157 atoms): 367 to 2,082 s each on 16 vCPUs (AMD EPYC, Intel Xeon).", "HSE06 single point in our DFT code, 4 runs (157 atoms): 545 to 947 s each on 16 vCPUs (AMD EPYC)."]}